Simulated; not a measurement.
{"formula": "ZnInPS", "space_group": "R3m", "property": "self-trapping of a carrier as a small polaron", "of": {"carrier": "hole"}, "method": {"name": "r²SCAN supercell at one k-point, searched from several distortions in PBEsol, with the carrier's self-interaction avoided by taking its energy from an orbital of the distorted, neutral cell and its forces from a run with a twentieth of it", "program": "VASP 6.6.1, with our DFT code for the permittivities", "known_error": "In 34 cases in oxides and halides, of which only three were free holes, it agreed with measurement on whether a carrier traps itself."}, "notes": ["A starting distortion around a single atom was calculated for P, In and S, and for no other element.", "The remaining notes are on the crystal's structure and ground state.", "The gap in r²SCAN is typically 20 to 30% too narrow, by our tests."], "values": {"trapping_energy_eV": 0.0}, "structure": {"cell": {"a": 4.033, "c": 19.538}, "sites": [["Zn", "3a", 0, 0, 0], ["In", "3a", 0, 0, 0.4977], ["P", "3a", 0, 0, 0.1196], ["S", "3a", 0, 0, 0.6279]], "relaxed_in": "r²SCAN", "starting_structure": "a calculated one from the Alexandria database"}, "ground_state": {"method": "r²SCAN", "program": "our DFT code", "energy_above_hull_meV_per_atom": 67, "magnetic_order": "none"}, "notes_on_the_results": {"notes": ["The supercell has 48 atoms, and its images lie 10.6 Å apart. In that cell, at one mean-value k-point, away from Γ, VASP relaxed four starting distortions with PBEsol, in which none bound the hole, and then the likeliest of them with r²SCAN. In r²SCAN, at that k-point, the undistorted cell's highest filled orbital is 55% on P, 24% on In, 14% on S and 6% on Zn, counting only what lies within spheres about the atoms.", "No self-trapped hole was found. From the likeliest starting structure it spread too far to count as localised in both functionals, even when the forces that it exerts on the atoms were artificially increased. So the trapping energy is given as 0. A large polaron, wider than the cell, isn't ruled out."]}, "run_times": {"this_property": ["Our DFT code, r²SCAN single point (4 atoms, 108 k-points): 3 s on 4 vCPUs (AMD EPYC).", "Our DFT code, r²SCAN DFPT Γ-point phonons, permittivity and Born charges with their ground state (4 atoms, 256 k-points, 864-point k-mesh for the density and further k-points of its own for the field's response): 21 s on 16 vCPUs (AMD EPYC)."]}}